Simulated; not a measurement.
{"formula": "Rb2SnAs2", "space_group": "Ibam", "property": "surface energy and band edges", "of": {"face": "(1 1 0)", "termination": "Rb, with As at 1.30 Å beneath it as cut"}, "method": {"name": "r²SCAN+rVV10 on a slab, with HSE06 for the band edges that are marked so", "program": "dft", "known_error": "In our tests on ten faces, ionisation energies were on average 0.4 eV off in HSE06 and 0.8 in r²SCAN, and up to 1.1 and 1.7 too low (MgO), and seven faces' affinities 0.3 and 0.4 eV off on average, and up to 0.9 and 1.2; the surface energy is untested."}, "notes": ["The cut parts a slightly buckled plane of atoms, and a face that ends in the whole plane can have very different values.", "The cut breaks 11.0 Rb–As (3.52 to 3.59 Å) bonds per nm², for the two new faces together.", "The slab is bare and stoichiometric. A learned potential (PET-OMat) chose its cut and starting positions, from which r²SCAN+rVV10 relaxed it, with its middle held. A reconstruction may have been missed.", "The values leave out spin–orbit coupling.", "The remaining notes are on the crystal's structure and ground state.", "The gap in r²SCAN+rVV10 is typically 20 to 30% too narrow, by our tests."], "structure": {"cell": {"a": 7.422, "b": 14.014, "c": 6.904}, "sites": [["Rb", "8j", 0.1599, 0.3548, 0], ["Sn", "4a", 0, 0, 0.25], ["As", "8j", 0.1826, 0.104, 0]], "relaxed_in": "r²SCAN+rVV10", "starting_structure": "a measured one from the Crystallography Open Database", "slab": {"atoms": 30, "thickness_A": 19.7, "surface_cell": {"a": 6.9, "b": 8.65, "gamma": 66.5}}}, "values": {"surface_energy_J_per_m2": 0.3, "ionisation_energy_eV": 2.26, "electron_affinity_eV": 1.05, "ionisation_energy_hse06_eV": 2.51, "electron_affinity_hse06_eV": 0.93, "gap_at_face_eV": 1.21, "tensile_surface_stress_averaged_over_directions_N_per_m": 0.1, "outer_atoms_move_out_from_slab_middle_A": {"Rb": -0.16}}, "ground_state": {"method": "r²SCAN+rVV10", "program": "dft", "energy_above_hull_meV_per_atom": 0, "magnetic_order": "none"}, "run_times": {"this_property": ["The learned potential PET-OMat, first guess at the structure, which DFT may not use (10 atoms): 7 s on 4 vCPUs (Intel Xeon).", "The learned potential PET-OMat, screening and relaxations of candidate slabs, 3 runs (at most 128 atoms): from 50 s (1 face) to 3.2 min (13 faces) on 16 vCPUs (Intel Xeon), summing to 5.0 min.", "r²SCAN+rVV10 relaxation in a fixed cell (20 atoms, 9 k-points, cell with vacuum, 4 steps): 18 s on 16 vCPUs (AMD EPYC).", "r²SCAN+rVV10 relaxation in a fixed cell, 2 runs (9 k-points, cell with vacuum): 39 s (20 atoms, 4 steps) and 2.0 min (30 atoms, 6 steps) on 4 vCPUs (Intel Xeon 6975P-C).", "r²SCAN+rVV10 single point, 6 runs: from 5 s (10 atoms, 36 k-points) to 1.8 min (30 atoms, 9 k-points, cell with vacuum) on 4 vCPUs, summing to 3.5 min.", "r²SCAN+rVV10 relaxation in a fixed cell, 3 runs (9 k-points, cell with vacuum): from 17 s (30 atoms, 2 steps) to 64 s (50 atoms, 5 steps) on 16 vCPUs (Intel Xeon), summing to 1.9 min.", "r²SCAN+rVV10 single point, 3 runs (9 k-points, cell with vacuum): from 15 s (30 atoms) to 45 s (50 atoms) on 16 vCPUs (Intel Xeon), summing to 81 s.", "r²SCAN+rVV10 single point, 3 runs (cell with vacuum): from 26 s (20 atoms, 4 k-points) to 37 s (30 atoms, 2 k-points) on 4 vCPUs (Intel Xeon), summing to 93 s.", "r²SCAN+rVV10 single point with band energies, 3 runs (9 k-points, cell with vacuum): from 33 s (30 atoms, bands at 13 k-points) to 66 s (50 atoms, bands at 15 k-points) on 16 vCPUs, summing to 2.2 min.", "r²SCAN+rVV10 single point with band energies, 2 runs (10 atoms, bands at 1 k-point): 7 s (3×3×3 k-mesh) and 8 s (48 k-points) on 4 vCPUs (Intel Xeon).", "HSE06 single point with band energies (10 atoms, 48 k-points, bands at 4 k-points): 35 s on 16 vCPUs (Intel Xeon).", "HSE06 single point, 3 runs (cell with vacuum): from 18 s (20 atoms, 4 k-points) to 39 s (30 atoms, 2 k-points) on 16 vCPUs (Intel Xeon), summing to 86 s.", "Together these used 3.9 vCPU-hours.", "These runs were for 3 cuts of its faces together."]}}